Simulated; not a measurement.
{"formula": "Li2PbSnI6", "space_group": "R3", "property": "Bader charges", "method": {"name": "r²SCAN+rVV10, with Bader's analysis of the density", "program": "our DFT code", "known_error": "In our tests on over 100 crystals, our DFT code's and VASP's mean charges of an element differed by 0.01 e in the median, and by about 0.3 e at most, in perchlorates, where our DFT code's match a calculation with all the electrons."}, "notes": ["A Bader charge is not an oxidation state: in a salt it's usually smaller, and in an alloy it also counts how the atoms share the space.", "Our own script averages the atoms' charges, and gives any maximum of the density on a bond between two like atoms of a non-metal or metalloid to those atoms.", "The values leave out spin–orbit coupling.", "The remaining notes are on the crystal's structure and ground state.", "Without spin–orbit coupling, the gap in r²SCAN+rVV10 of a halide of Tl or Pb is typically about 10% too narrow.", "With spin–orbit coupling a gap in r²SCAN+rVV10 is usually too narrow, so it needn't be nearer the real one than the gap without."], "values": {"mean_charges_e": {"Li": 0.91, "Pb": 1.02, "Sn": 1.0, "I": -0.64}, "mean_basin_volumes_Å3": {"Li": 4.2, "Pb": 27.4, "Sn": 25.8, "I": 49.6}}, "structure": {"cell": {"a": 7.738, "c": 20.94}, "sites": [["Li", "3a", 0, 0, 0], ["Li", "3a", 0, 0, 0.4962], ["Pb", "3a", 0, 0, 0.1859], ["Sn", "3a", 0, 0, 0.6833], ["I", "9b", 0.002, 0.371, 0.7538], ["I", "9b", 0.0038, 0.6261, 0.2549]], "relaxed_in": "r²SCAN+rVV10", "starting_structure": "a calculated one from the Alexandria database"}, "ground_state": {"method": "r²SCAN+rVV10", "program": "our DFT code", "energy_above_hull_meV_per_atom": 26, "magnetic_order": "none"}, "run_times": {"this_property": ["Our DFT code, r²SCAN+rVV10 single point with Bader charges (10 atoms, 5×5×5 k-mesh): 64 s on 4 vCPUs (Intel Xeon)."]}}